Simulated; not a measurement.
{"formula": "La2Te4O11", "space_group": "C2/c", "property": "lattice thermal conductivity", "of": {"temperature_K": 300}, "method": {"name": "the phonons' Boltzmann equation with three-phonon, four-phonon and isotope scattering, and wave-like tunnelling between branches, on forces from r²SCAN", "program": "The DFT code, phono3py 4.13 and FourPhonon 1.3, with our own scripts for the force constants", "known_error": "In our test of r²SCAN near 300 K on 44 crystals that are bonded in three dimensions, it lay typically 13% above single crystals' measured values and 50% above polycrystals', and one in ten was off by a factor of 2."}, "notes": ["The conductivity is a mean over directions, for the perfect lattice as it is at 0 K, whether or not that survives to this temperature.", "The force constants were fitted to the forces in 70 randomly displaced supercells, with Born charges found by perturbation theory with r²SCAN.", "The strongest bonds set the cubic forces' share, which says little of a loosely held atom.", "The carriers' medians are weighted by the heat that each mode carries, and that of the free path needn't be the product of the other two. These medians follow whichever modes still carry the heat, so more scattering can raise them.", "The carriers' speed along a direction is only its part that way, and the figures that name no direction are of the mean.", "Branches are counted from the lowest at each wavevector.", "The phonons' mesh has 162 wavevectors, and a listed mode's share of the heat is that of all its equivalent wavevectors together. The modes nearest Γ also stand for the longer waves that the mesh misses, so their shares, and those of the lowest frequencies, depend on the mesh. The four-phonon rates are sampled at random, so the lifetime and share of a mode that is scattered mostly that way can be far off.", "Tunnelling between branches is in the conductivity, and is left out of the shares of the heat and of the medians.", "An element's sites are numbered in the order in which the structure lists them.", "Wavevectors q are in the reciprocal axes of the conventional cell.", "The values leave out spin–orbit coupling.", "The remaining notes are on the crystal's structure and ground state.", "The gap in r²SCAN is typically 20 to 30% too narrow, by our tests."], "values": {"conductivity_W_per_m_K": 1.6, "conductivity_by_axis_W_per_m_K": {"a": 2.0, "b": 1.4, "c": 1.6}, "principal_conductivities_W_per_m_K": [0.93, 1.4, 2.3], "isotopically_pure_conductivity_W_per_m_K": 1.6, "conductivity_in_100_nm_grains_W_per_m_K": 1.3, "conductivity_by_axis_within_one_100_nm_grain_W_per_m_K": {"a": 1.7, "b": 1.2, "c": 1.2}, "frequency_below_which_heat_is_carried_in_100_nm_grains_cm-1": {"50%": 45, "90%": 232}, "percent_of_heat_by_the_lowest_three_branches_in_100_nm_grains": 44, "lattice_thermal_diffusivity_mm2_per_s": 0.75, "isochoric_heat_capacity_MJ_per_m3_K": 2.07, "heat_carriers": {"median_free_path_nm": 20, "median_speed_km_per_s": 2.1, "median_lifetime_ps": 8.0, "percent_of_heat_capacity_that_carries_half_the_heat": 0.5}, "heat_carriers_along_the_best_direction": {"median_speed_km_per_s": 1.8, "median_lifetime_ps": 7.7, "percent_of_heat_capacity_that_carries_half_the_heat": 0.35}, "heat_carriers_along_the_worst_direction": {"median_speed_km_per_s": 1.3, "median_lifetime_ps": 11, "percent_of_heat_capacity_that_carries_half_the_heat": 0.26}, "frequency_below_which_heat_is_carried_cm-1": {"50%": 37, "90%": 172}, "percent_of_heat_by_frequency_cm-1": {"0 to 50": 67, "50 to 100": 16, "100 to 150": 5, "150 to 200": 2, "200 to 250": 2, "250 to 300": 2, "300 to 350": 2, "over 350": 4}, "percent_of_heat_by_branch": {"1": 15, "2": 19, "3": 19, "4": 6, "5": 12, "6": 4, "7 to 102": 25}, "modes_that_carry_the_most_heat": [{"branch": 3, "at": "q = (0, 0, 1/3)", "equivalent_wavevectors": 2, "frequency_cm-1": 24, "speed_km_per_s": 3.9, "lifetime_ps": 35, "percent_of_heat": 7.5}, {"branch": 5, "at": "q = (0, 1/9, 1/3)", "equivalent_wavevectors": 4, "frequency_cm-1": 37, "speed_km_per_s": 3.5, "lifetime_ps": 14, "percent_of_heat": 4.4}, {"branch": 3, "at": "q = (0, 1/9, 0)", "equivalent_wavevectors": 2, "frequency_cm-1": 25, "speed_km_per_s": 3.5, "lifetime_ps": 20, "percent_of_heat": 3.4}, {"branch": 2, "at": "q = (0, 0, 1/3)", "equivalent_wavevectors": 2, "frequency_cm-1": 17, "speed_km_per_s": 2.4, "lifetime_ps": 40, "percent_of_heat": 3.2}, {"branch": 2, "at": "q = (1/3, 0, −1/3)", "equivalent_wavevectors": 2, "frequency_cm-1": 26, "speed_km_per_s": 2.8, "lifetime_ps": 21, "percent_of_heat": 2.8}, {"branch": 2, "at": "q = (0, 1/9, 0)", "equivalent_wavevectors": 2, "frequency_cm-1": 18, "speed_km_per_s": 2.5, "lifetime_ps": 29, "percent_of_heat": 2.5}, {"branch": 1, "at": "q = (0, 1/9, 0)", "equivalent_wavevectors": 2, "frequency_cm-1": 15, "speed_km_per_s": 2.2, "lifetime_ps": 35, "percent_of_heat": 2.3}, {"branch": 2, "at": "q = (1/3, 0, 0)", "equivalent_wavevectors": 2, "frequency_cm-1": 21, "speed_km_per_s": 2.3, "lifetime_ps": 24, "percent_of_heat": 2.2}], "heat_capacity_weighted_anharmonic_linewidth_percent_of_frequency": 3.3, "cubic_forces_at_classical_thermal_displacements_percent_of_harmonic": 16, "four_phonon_percent_of_heat_carrying_phonons_scattering": 15, "tunnelling_percent_of_conductivity": 27}, "structure": {"cell": {"a": 12.864, "b": 5.318, "c": 16.556, "beta": 105.32}, "sites": [["La", "8f", 0.1184, 0.2453, 0.038], ["Te", "8f", 0.1177, 0.2278, 0.7019], ["Te", "8f", 0.1324, 0.2203, 0.3723], ["O", "4e", 0, 0.651, 0.25], ["O", "8f", 0.0261, 0.0968, 0.6026], ["O", "8f", 0.075, 0.3754, 0.4527], ["O", "8f", 0.1443, 0.4508, 0.1717], ["O", "8f", 0.2066, 0.0389, 0.9411], ["O", "8f", 0.2513, 0.4281, 0.3722]], "relaxed_in": "r²SCAN", "starting_structure": "a measured one from the Crystallography Open Database"}, "ground_state": {"method": "r²SCAN", "program": "dft", "energy_above_hull_meV_per_atom": 0, "magnetic_order": "none"}, "notes_on_the_results": {"notes": ["The direction of the lowest principal value lies 29° from the normal to a and b.", "The conductivity would be 16% higher without four-phonon scattering, and unchanged in the relaxation-time approximation.", "Our own correction for the longest sound waves, which phono3py's mesh samples poorly, gives 14% of the conductivity.", "The grains' walls are taken to scatter every phonon. The conductivity in grains includes 0.41 W/(m K) of tunnelling, which was calculated again with the walls' scattering added to the modes' widths. The values by axis within one grain include tunnelling.", "Tunnelling isn't calculated again for the mean values without four-phonon scattering and with one isotope of each element, but is held at 0.41 W/(m K).", "By the fitted force constants, the lowest optical mode at Γ is 36 cm⁻¹, with 46% of its kinetic energy on Te (35% on Te2 and 12% on Te1), 37% on La and 17% on O; and the lowest mode of the waves that double the cell, at q = (0, 0, 1/2), is 22 cm⁻¹, with 52% of its kinetic energy on Te (28% on Te2 and 24% on Te1), 30% on La and 18% on O. Under 40 cm⁻¹ the fit can be off by tens of cm⁻¹, and can hide a weak instability. A mode can be low because its atoms are heavy, so these shares needn't show which atom is held most loosely.", "A separate calculation of its harmonic spectrum, by frozen waves, found no imaginary mode at its own wavevectors."]}, "run_times": {"this_property": ["Drawing of randomly displaced supercells: 4 s on 4 vCPUs (Intel Xeon).", "r²SCAN single point, 74 runs: from 12 s (102 atoms, 2 k-points) to 50 s (170 atoms, 3 k-points) on 16 vCPUs, summing to 31 min.", "r²SCAN DFPT permittivity and Born charges with their ground state (34 atoms, 25 k-points, further k-points of its own for the field's response): 85 s on 16 vCPUs (Intel Xeon).", "phono3py and FourPhonon, phonon Boltzmann transport with three-phonon scattering and randomly sampled four-phonon processes, after a fit of force constants to given forces (34 atoms, 162 three-phonon q-points): 15 min on 16 vCPUs (AMD EPYC).", "Together these used 13 vCPU-hours."]}}